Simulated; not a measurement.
{"formula": "HfMoGa2", "space_group": "Pnma", "property": "orbital make-up of the electronic states", "method": {"name": "r²SCAN, with Löwdin's projections of the states", "program": "our DFT code", "known_error": "In our tests on 61 crystals, our DFT code and VASP agreed within 0.05 eV on a centre and 1 point on a share nine times in ten, but another choice of orbitals often changes a share by 10 to 60% of itself, and typically moves a centre by 0.1 eV, or by 0.3 for an early metal's d and 0.7 for a metal's p."}, "notes": ["Our DFT code projects the states on free atoms' orbitals, made orthogonal by Löwdin's method, and our own script averages over energy, so counts and shares are approximate.", "A shell's centre is the mean energy of the middle 80% of its filled states, over all its element's atoms, and its marks are the means around their 10% and 90% points. Its count includes its share of the bonds, so a formally empty shell has one too.", "Energies are from the Fermi level, and states are counted down to −17 eV. A shell may have gaps between its marks, so its centre is a mean and needn't be a level. Weight in a distant band can pull a mark far out, and the centre too.", "Densities of states are of both spins, and are converged to about 5%, except beside narrow peaks and in dips. Those at the Fermi level are averaged over about 0.1 eV, so beside a steep edge they take in its tail.", "The rest of the states lies in shells that aren't named, such as most elements' outer s, or in no orbital, as between the atoms. Most metals' empty p shells aren't projected on, so their neighbours' counts and shares take in part of that weight.", "These states are calculated without spin–orbit coupling, which would split Hf 5d."], "structure": {"cell": {"a": 7.118, "b": 3.615, "c": 10.363}, "sites": [["Hf", "4c", 0.2363, 0.25, 0.1983], ["Mo", "4c", 0.4482, 0.25, 0.9078], ["Ga", "4c", 0.0619, 0.25, 0.8403], ["Ga", "4c", 0.2954, 0.25, 0.4842]], "relaxed_in": "r²SCAN", "starting_structure": "a calculated one from the Alexandria database"}, "values": {"filled_shells": {"Hf 5d": {"electrons_per_atom": 3.1, "centre_eV": -2.59, "lower_mark_eV": -6.6, "upper_mark_eV": -0.8}, "Mo 4d": {"electrons_per_atom": 5.3, "centre_eV": -2.43, "lower_mark_eV": -5.0, "upper_mark_eV": -0.9}, "Ga 4s": {"electrons_per_atom": 1.0, "centre_eV": -7.5, "lower_mark_eV": -10.5, "upper_mark_eV": -3.5}, "Ga 4p": {"electrons_per_atom": 2.2, "centre_eV": -3.77, "lower_mark_eV": -8.3, "upper_mark_eV": -1.3}}, "states_at_the_fermi_level_per_eV_per_atom": 0.39, "mean_states_per_eV_per_atom_in_ranges_from_the_fermi_level": {"−1.5 to 0 eV": 0.45, "−0.3 to 0 eV": 0.27, "0 to 0.3 eV": 0.48, "0 to 1.5 eV": 0.58}, "shares_at_the_fermi_level_percent": {"Mo 4d": 45, "Hf 5d": 33, "Ga 4p": 17, "Ga 4s": 2, "the rest": 4}, "states_at_the_fermi_level_per_eV_per_atom_of_its_element": {"Hf 5d": 0.52, "Mo 4d": 0.71, "Ga 4s": 0.012, "Ga 4p": 0.13}}, "ground_state": {"method": "r²SCAN", "program": "our DFT code", "energy_above_hull_meV_per_atom": 68, "magnetic_order": "none"}, "notes_on_the_results": {"notes": ["Within 1.5 eV of the Fermi level the density of states, per eV and atom and averaged over about 0.1 eV, is highest (0.84) at +1.20 eV. Within 1.5 eV of the Fermi level it is lowest (0.22) at −0.30 eV."]}, "run_times": {"this_property": ["Our DFT code, r²SCAN single point with density of states (16 atoms, 200 k-points, 1,134-point k-mesh for the density of states): 1.9 min on 16 vCPUs (Intel Xeon)."]}}